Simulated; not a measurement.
{"formula": "Ba2MgWO6", "space_group": "Fm-3m", "property": "the electronic and static permittivities, Born charges and optical vibrations at Γ", "method": {"name": "the dielectric response, starting from the crystal as relaxed in r²SCAN", "program": "our DFT code", "run_in": "r²SCAN", "as_run": ["Our DFT code calculated the response to a field and the vibrations at Γ by perturbation theory in r²SCAN, for the relaxed crystal."], "by_quantity": ["birefringence: r²SCAN, of the electrons alone, at long wavelengths; in size", "refractive index: r²SCAN, of the electrons alone, at long wavelengths"], "in_general": "Perturbation theory gives the electronic permittivity and, except in most magnets, the Born charges. Where it can't take the ground state's functional, another stands in. Harmonic vibrations give the ions' part. Against measurements, r²SCAN's electronic permittivity was typically 5% off (HSE06's 2%), at worst 31% high or 66% low, and the top frequency 3%. Across 120 crystals, r²SCAN's static permittivity was typically 4% off below 20, and 21% above. Our DFT code gives the electrons' response and force constants. A repeat uses VASP. Our own scripts take slopes where runs give only forces or Berry phases, impose symmetry and sum rules, find the modes, and apply Gonze and Lee's formulas."}, "notes": ["Our DFT code calculated the response to a field and the vibrations at Γ by perturbation theory in r²SCAN, for the relaxed crystal."], "structure": {"cell": {"a": 8.113}, "sites": [["Ba", "8c", 0.25, 0.25, 0.25], ["Mg", "4a", 0, 0, 0], ["W", "4b", 0.5, 0.5, 0.5], ["O", "24e", 0.262, 0, 0]], "relaxed_in": "r²SCAN", "starting_structure": "a measured one from the Crystallography Open Database"}, "values": {"electronic_permittivity": 4.22, "static_permittivity": 20.7, "refractive_index": 2.055, "birefringence": 0, "lowest_optical_vibration_at_Γ_in_cm⁻¹": 122, "highest_vibration_at_Γ_without_the_longitudinal_shift_in_cm⁻¹": 811, "highest_vibration_at_Γ_with_the_longitudinal_shift_in_cm⁻¹": 811}, "notes_on_the_results": {"notes": ["Electronic permittivity ε∞, with the ions held: 4.22. Well below the gap and above the vibrations, the mean gives a refractive index of 2.055.", "Born charges in e, as means over directions: Ba +2.79, Mg +2.88, W +6.54, O −2.50 (principal values −3.67, −1.91 and −1.91).", "Static permittivity, with the ions free and the cell held: 20.7. Of the 16.5 that the ions add to the mean, 9.09 comes from the vibration at 285 cm⁻¹ (kinetic energy 51% Mg and 41% O) and 5.85 from that at 137 cm⁻¹ (52% Ba, 29% W and 17% O). The polar vibrations' mean frequency, weighted by what each adds and taken over inverse squares, is 195 cm⁻¹.", "Optical vibrations at Γ, without the longitudinal shift, in cm⁻¹: 122 (×3), 137* (×3), 145 (×3), 271 (×3), 285* (×3), 326* (×3), 441 (×3), 556 (×2), 591* (×3), 811. Those marked * are infrared-active. The lowest one's kinetic energy is 100% Ba, and the highest one's 100% O. With the field that a long polar wave brings, the polar vibrations reach 702 cm⁻¹ at most, so the highest frequency is still the 811 of one that isn't polar."]}, "run_times": {"this_calculation": ["Our DFT code, r²SCAN DFPT Γ-point phonons, permittivity and Born charges with their ground state (10 atoms, 4×4×4 k-mesh, 4×4×4 k-mesh for the field's response in a reduced basis, 8×8×8 k-mesh for the sum of the electric susceptibility): 2.3 min on 4 vCPUs (AMD EPYC)."]}}